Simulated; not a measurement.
{"formula": "SnF4", "space_group": "I4/mmm", "property": "relaxed structure and ground state", "method": {"name": "r²SCAN+D4", "program": "dft", "in_general": "The crystal is relaxed with density functional theory in a plane-wave PAW code, using r²SCAN+D4, with spin. That is r²SCAN, a meta-GGA functional, with the D4 correction for dispersion forces. DFT starts from a learned potential's guess (PET-MAD or PET-OMat) where that lies near the starting structure, and from the starting structure too where the guess goes far. A few collinear magnetic orders are tried wherever a moment survives, and the relaxation keeps the starting symmetry unless such an order lowers it. All this is at 0 K, for perfectly ordered crystals, without zero-point energy, spin–orbit coupling or a Hubbard U. D4 adds an attraction between pairs of atoms, whose strength goes by their elements, their numbers of neighbours and their estimated charges, and a term for triples. For many elements the pairs' strength can change abruptly with the number of neighbours, which put steps of up to 40 meV per atom in the energies of their measured crystals as we scaled the cells. Such steps turned up with Be, Na, Mg, K, Ca, Cr, Mn, Fe, Co, Ni, Rb, Sr, Tc, Ru, Pd, In, Sn, Cs, Ba, Eu, Re, Os, Tl and Pb, though seldom with some of them. Smaller ones, of up to about 7 meV per atom, also turned up with some of the other elements, most often Mo and W."}, "notes": ["The dispersion term of r²SCAN+D4 can change abruptly with an atom's number of neighbours. As we scaled measured crystals' cells, this put steps of up to 7 meV per atom in the energies of some with Sn. We didn't check this crystal or its elements' references for such a step. One could make its cell and energy wrong."], "values": {"volume_Å3_per_atom": 12.87, "density_g_per_cm3": 5.02, "formation_energy_eV_per_atom": -2.651, "band_gap_eV": 4.22, "least_direct_gap_eV": 4.43, "magnetic_order": "none"}, "structure": {"cell": {"a": 4.069, "c": 7.774}, "sites": [["Sn", "2a", 0, 0, 0], ["F", "4c", 0, 0.5, 0], ["F", "4e", 0, 0, 0.2428]], "relaxed_in": "r²SCAN+D4", "starting_structure": "a measured one from the Crystallography Open Database", "before_relaxation": {"space_group": "I4/mmm", "cell": {"a": 4.05, "c": 7.93}, "sites": [["Sn", "2a", 0, 0, 0], ["F", "4c", 0, 0.5, 0], ["F", "4e", 0, 0, 0.237]]}}, "measured": ["Measured at an unlisted temperature: a = 4.050 Å and c = 7.930 Å (Naturwissenschaften 49, 254, 1962; COD 1528582). The relaxed volume is 1.1% smaller. In the measured cell, the relaxed fractional coordinates put every atom within 0.05 Å of its measured place."], "notes_on_the_results": {"notes": ["Relaxed SnF₄: space group I4/mmm, 5 atoms in the primitive cell, 12.87 Å³ per atom, 5.02 g/cm³", "Neighbours: Sn has 6 F (2 at 1.89 and 4 at 2.03 Å) [SnF₆ octahedron]. F1 has 2 Sn at 2.03 Å (180° apart). F2 has 1 Sn at 1.89 Å.", "The strongest bonds, judged by their lengths, form layers, and the shortest contact between those is F–F at 2.85 Å.", "Formation energy: −2.651 eV per atom, from grey Sn (space group Fd-3m) and F₂ molecules.", "Magnetism: no moments survive from a start with parallel spins.", "Band gap (r²SCAN+D4): 4.22 eV, indirect, from the zone-boundary point k = (0.5, 0.5, 0) to Γ. The least direct gap is 4.43 eV, at Γ. Here k is in the reciprocal axes of the conventional cell."]}, "run_times": {"this_calculation": ["r²SCAN+D4 single point (5 atoms, 128 k-points, spin-polarised): 4 s on 4 vCPUs (AMD EPYC).", "r²SCAN+D4 relaxation, 2 runs (5 atoms): 5 s (600 k-points, 2 steps) and 14 s (128 k-points, 7 steps) on 4 vCPUs.", "r²SCAN+D4 single point with band energies, 2 runs (5 atoms, 128 k-points): 3 s (bands at 7 k-points) and 6 s (bands at 90 k-points) on 4 vCPUs.", "Together these used 2.1 vCPU-minutes."]}}